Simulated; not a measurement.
{"formula": "Sn2(OH)2Cl6·5H2O", "space_group": "C2/c", "property": "orbital make-up of the electronic states", "method": {"name": "r²SCAN+rVV10, with Löwdin's projections of the states", "program": "our DFT code", "known_error": "In our tests on 61 crystals, our DFT code and VASP agreed within 0.05 eV on a centre and 1 point on a share nine times in ten, but another choice of orbitals often changes a share by 10 to 60% of itself, and typically moves a centre by 0.1 eV, or by 0.3 for an early metal's d and 0.7 for a metal's p."}, "notes": ["Our DFT code projects the states on free atoms' orbitals, made orthogonal by Löwdin's method, and our own script averages over energy, so counts and shares are approximate.", "A shell's centre is the mean energy of the middle 80% of its filled states, over all its element's atoms, and its marks are the means around their 10% and 90% points. Its count includes its share of the bonds, so a formally empty shell has one too.", "What a shell has below the lowest energy that is counted, as in the 2s bands of N, O and F, is left out, so its count can be short.", "Energies are from the valence-band top, and states are counted down to −12 eV, or −17 for Sn 5s. A shell may have gaps between its marks, so its centre is a mean and needn't be a level. Weight in a distant band can pull a mark far out, and the centre too.", "The shares of the highest filled and the lowest empty state are means over any states that are degenerate with them. Those within 0.3 eV can differ, since a flatter band nearby can outweigh that state.", "The rest of the states lies in shells that aren't named, such as most elements' outer s, or in no orbital, as between the atoms.", "These states are calculated without spin–orbit coupling, which would split Sn 5p.", "The remaining notes are on the crystal's structure and ground state.", "In a crystal of molecules, the gap in r²SCAN+rVV10 was typically 35 to 45% narrower than by G₀W₀ in our tests."], "structure": {"cell": {"a": 12.204, "b": 7.137, "c": 16.81, "beta": 94.28}, "sites": [["Sn", "8f", 0.218, 0.1419, 0.0827], ["O", "4e", 0, 0.912, 0.25], ["O", "8f", 0.0533, 0.1895, 0.0347], ["O", "8f", 0.1008, 0.1044, 0.3742], ["O", "8f", 0.2469, 0.0958, 0.9637], ["H", "8f", 0.0098, 0.1691, 0.4309], ["H", "8f", 0.0377, 0.2862, 0.9947], ["H", "8f", 0.0504, 0.1697, 0.7245], ["H", "8f", 0.0679, 0.0361, 0.3271], ["H", "8f", 0.138, 0.2117, 0.3534], ["H", "8f", 0.1951, 0.016, 0.9303], ["Cl", "8f", 0.0905, 0.4285, 0.8799], ["Cl", "8f", 0.1598, 0.1731, 0.6035], ["Cl", "8f", 0.1778, 0.2818, 0.2048]], "relaxed_in": "r²SCAN+rVV10", "starting_structure": "a calculated one from the Materials Project"}, "values": {"filled_shells": {"Sn 5s": {"electrons_per_atom": 0.9, "centre_eV": -7.3, "lower_mark_eV": -13.9, "upper_mark_eV": -4.0}, "Sn 5p": {"electrons_per_atom": 1.0, "centre_eV": -3.35, "lower_mark_eV": -5.8, "upper_mark_eV": -1.6}, "O 2p": {"electrons_per_atom": 5.0, "centre_eV": -3.68, "lower_mark_eV": -7.4, "upper_mark_eV": -1.0}, "H 1s": {"electrons_per_atom": 0.4, "centre_eV": -6.69, "lower_mark_eV": -7.8, "upper_mark_eV": -3.6}, "Cl 3p": {"electrons_per_atom": 5.5, "centre_eV": -0.91, "lower_mark_eV": -2.9, "upper_mark_eV": -0.2}}, "shares_within_0.3_eV_of_the_valence_band_top_percent": {"Cl 3p": 92, "O 2p": 7, "the rest": 1}, "shares_within_0.3_eV_of_the_conduction_band_bottom_percent": {"Sn 5s": 44, "Cl 3p": 32, "O 2p": 5, "H 1s": 5, "Sn 5p": 1, "the rest": 12}, "shares_of_the_highest_filled_state_percent": {"Cl 3p": 93, "O 2p": 7, "the rest": 1}, "shares_of_the_lowest_empty_state_percent": {"Sn 5s": 43, "Cl 3p": 29, "H 1s": 9, "O 2p": 4, "Sn 5p": 1, "the rest": 14}}, "ground_state": {"method": "r²SCAN+rVV10", "program": "our DFT code", "energy_above_hull_meV_per_atom": 6, "magnetic_order": "none"}, "run_times": {"this_property": ["Our DFT code, r²SCAN+rVV10 single point with density of states (54 atoms, 48 k-points, 324-point k-mesh for the density of states): 78 s on 16 vCPUs (AMD EPYC)."]}}